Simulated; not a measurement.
{"formula": "C5H8N12O5", "space_group": "P-1", "property": "orbital make-up of the electronic states", "method": {"name": "r²SCAN+rVV10, with Löwdin's projections of the states", "program": "our DFT code", "known_error": "In our tests on 61 crystals, our DFT code and VASP agreed within 0.05 eV on a centre and 1 point on a share nine times in ten, but another choice of orbitals often changes a share by 10 to 60% of itself, and typically moves a centre by 0.1 eV, or by 0.3 for an early metal's d and 0.7 for a metal's p."}, "notes": ["Our DFT code projects the states on free atoms' orbitals, made orthogonal by Löwdin's method, and our own script averages over energy, so counts and shares are approximate.", "A shell's centre is the mean energy of the middle 80% of its filled states, over all its element's atoms, and its marks are the means around their 10% and 90% points. Its count includes its share of the bonds, so a formally empty shell has one too.", "Energies are from the valence-band top, and states are counted down to −12 eV. A shell may have gaps between its marks, so its centre is a mean and needn't be a level. Weight in a distant band can pull a mark far out, and the centre too.", "The shares of the highest filled and the lowest empty state are means over any states that are degenerate with them. Those within 0.3 eV can differ, since a flatter band nearby can outweigh that state.", "The rest of the states lies in shells that aren't named, such as most elements' outer s, or in no orbital, as between the atoms.", "The remaining notes are on the crystal's structure and ground state.", "In a crystal of molecules, the gap in r²SCAN+rVV10 was typically 35 to 45% narrower than by G₀W₀ in our tests."], "caution": "Some of these results are doubtful; see the notes after them.", "values": {"filled_shells": {"C 2p": {"electrons_per_atom": 2.2, "centre_eV": -6.05, "lower_mark_eV": -10.7, "upper_mark_eV": -1.5}, "H 1s": {"electrons_per_atom": 0.5, "centre_eV": -7.39, "lower_mark_eV": -8.2, "upper_mark_eV": -6.5}, "O 2p": {"electrons_per_atom": 4.2, "centre_eV": -4.01, "lower_mark_eV": -8.6, "upper_mark_eV": -0.6}, "N 2p": {"electrons_per_atom": 3.2, "centre_eV": -4.88, "lower_mark_eV": -9.0, "upper_mark_eV": -1.1}}, "shares_within_0.3_eV_of_the_valence_band_top_percent": {"N 2p": 50, "O 2p": 43, "C 2p": 5, "the rest": 2}, "shares_within_0.3_eV_of_the_conduction_band_bottom_percent": {"N 2p": 55, "O 2p": 26, "C 2p": 16, "the rest": 3}, "shares_of_the_highest_filled_state_percent": {"N 2p": 65, "O 2p": 29, "C 2p": 5, "the rest": 1}, "shares_of_the_lowest_empty_state_percent": {"N 2p": 54, "O 2p": 27, "C 2p": 16, "the rest": 3}}, "structure": {"cell": {"a": 6.99, "b": 7.415, "c": 12.469, "alpha": 76.47, "beta": 72.37, "gamma": 66.78}, "sites": [["C", "2i", 0.037, 0.4346, 0.3536], ["C", "2i", 0.1625, 0.6292, 0.7154], ["C", "2i", 0.2574, 0.7462, 0.7464], ["C", "2i", 0.4301, 0.4854, 0.1502], ["C", "2i", 0.4296, 0.695, 0.8], ["H", "2i", 0.054, 0.2555, 0.9795], ["H", "2i", 0.1626, 0.976, 0.3772], ["H", "2i", 0.1989, 0.7293, 0.3971], ["H", "2i", 0.2171, 0.2926, 0.0462], ["H", "2i", 0.2444, 0.0613, 0.0316], ["H", "2i", 0.314, 0.221, 0.919], ["H", "2i", 0.3611, 0.8183, 0.2927], ["H", "2i", 0.3732, 0.8039, 0.4266], ["O", "2i", 0.0783, 0.3941, 0.7003], ["O", "2i", 0.2823, 0.1437, 0.4744], ["O", "2i", 0.2811, 0.0221, 0.7543], ["O", "2i", 0.4275, 0.3478, 0.4872], ["O", "2i", 0.4417, 0.0812, 0.1612], ["N", "2i", 0.0111, 0.7171, 0.6529], ["N", "2i", 0.1742, 0.4647, 0.3967], ["N", "2i", 0.1732, 0.9388, 0.7215], ["N", "2i", 0.1981, 0.6781, 0.0602], ["N", "2i", 0.2099, 0.4384, 0.7463], ["N", "2i", 0.206, 0.2078, 0.9947], ["N", "2i", 0.2718, 0.8339, 0.3743], ["N", "2i", 0.2809, 0.7853, 0.0895], ["N", "2i", 0.2875, 0.4882, 0.0972], ["N", "2i", 0.2969, 0.3091, 0.4548], ["N", "2i", 0.4278, 0.6682, 0.1468], ["N", "2i", 0.445, 0.8672, 0.8037]], "relaxed_in": "r²SCAN+rVV10", "starting_structure": "a measured one from the Crystallography Open Database"}, "ground_state": {"method": "r²SCAN+rVV10", "program": "our DFT code", "energy_above_hull_meV_per_atom": 467, "magnetic_order": "none"}, "notes_on_the_results": {"notes": ["What a shell has below the lowest energy that is counted, as in the 2s bands of N, O and F, is left out, so its count can be short. That limit may run through a band here, so the marks and centres of C 2p may depend on it.", "The remaining notes are on the crystal's structure and ground state.", "Its volume ends 6% smaller than in the measured structure from which it began. The calculation leaves out thermal and zero-point expansion."]}, "run_times": {"this_property": ["Our DFT code, r²SCAN+rVV10 single point with density of states (60 atoms, 48 k-points, 360-point k-mesh for the density of states): 2.9 min on 16 vCPUs (Intel Xeon)."]}}